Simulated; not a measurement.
{"formula": "CaLa2N", "space_group": "P-3m1", "property": "Bader charges", "method": {"name": "r²SCAN+rVV10, with Bader's analysis of the density", "program": "our DFT code", "known_error": "In our tests on over 100 crystals, our DFT code's and VASP's mean charges of an element differed by 0.01 e in the median, and by about 0.3 e at most, in perchlorates, where our DFT code's match a calculation with all the electrons."}, "notes": ["A Bader charge is not an oxidation state: in a salt it's usually smaller, and in an alloy it also counts how the atoms share the space.", "Our own script averages the atoms' charges, and gives any maximum of the density on a bond between two like atoms of a non-metal or metalloid to those atoms.", "Electrons between the atoms, as in an electride, count as an atom's unless the density has a maximum there.", "The remaining notes are on the crystal's structure and ground state.", "r²SCAN+rVV10 can give a metal moments that are too large, or that the real one lacks, and can choose the wrong order."], "caution": "Some of these results are doubtful; see the notes after them.", "structure": {"cell": {"a": 3.752, "c": 9.796}, "sites": [["Ca", "1a", 0, 0, 0], ["La", "2d", "1/3", "2/3", 0.3578], ["N", "1b", 0, 0, 0.5]], "relaxed_in": "r²SCAN+rVV10", "starting_structure": "a calculated one from the Alexandria database"}, "values": {"mean_charges_e": {"Ca": null, "La": 0.97, "N": -1.87}, "mean_basin_volumes_Å3": {"Ca": 32.6, "La": 31.2, "N": 16.0}, "electrons_outside_the_atoms_per_formula_unit": null}, "ground_state": {"method": "r²SCAN+rVV10", "program": "our DFT code", "energy_above_hull_meV_per_atom": 39, "magnetic_order": "ferromagnetic", "kind_of_order_is_decided_in_this_method": false}, "notes_on_the_results": {"notes": ["The density has maxima away from the nuclei, whose 0.49 electrons per formula unit belong to no atom.", "Some are so faint that a small change of the density could remove them. Ca has +0.42 e with them and about −0.07 without, so its charge is not settled.", "The basins leave out 7% of the cell, where the density is under 0.001 electrons per bohr³ or belongs to no atom."]}, "run_times": {"this_property": ["Our DFT code, r²SCAN+rVV10 single point with Bader charges (4 atoms, 1,944 k-points, spin-polarised): 32 s on 16 vCPUs (AMD EPYC)."]}}